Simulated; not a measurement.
{"formula": "K3Na2TlF9", "space_group": "P-3m1", "property": "relaxed structure and formation energy", "method": {"name": "r²SCAN", "program": "dft", "known_error": "On oxides and halides in our tests, it missed measured formation enthalpies by 0.07 eV per atom and volumes by 1% on average. Its competing phases and elements may have used any of our builds. Put on one zero, their energies agreed within 0.13 meV per atom in nine of ten, but about one magnetic run in fifty ended in another state."}, "notes": ["A learned potential took the relaxation's first steps, and DFT finished it. No distortion of lower symmetry was looked for, except any that an order of spins or orbitals brings, so the crystal may be unstable against one.", "The values with spin–orbit coupling rest on a further run, with no atom moved and the spins started along c. All the others leave it out.", "The hull is built from a list of measured and predicted phases of these elements, in the same method. Most of those were relaxed by a learned potential and then loosely by DFT, which in a few left the potential's cell as it was.", "Without spin–orbit coupling, which lowers free atoms of Tl, Pb, Bi and Po, the cohesive energy is too high.", "The states at the Fermi level are averaged over about 0.1 eV.", "A label such as K1 counts that element's sites, in the structure's order.", "The formation energy is relative to bcc K, bcc Na, hcp Tl and F₂ molecules.", "Our list of phases has no other structure of this formula, so none was compared.", "Without a U, r²SCAN can turn an insulating oxide or halide with moments into a metal.", "r²SCAN can give a metal moments that are too large, or that the real one lacks, and can choose the wrong order."], "caution": "Some of these results are doubtful; see the notes after them.", "structure": {"cell": {"a": 6.015, "c": 7.804}, "sites": [["K", "1a", 0, 0, 0], ["K", "2d", "1/3", "2/3", 0.2916], ["Na", "2d", "1/3", "2/3", 0.8255], ["Tl", "1b", 0, 0, 0.5], ["F", "3e", 0.5, 0, 0], ["F", "6i", 0.1624, 0.8376, 0.6678]], "relaxed_in": "r²SCAN", "before_relaxation": {"source": "a calculated one from the Alexandria database", "space_group": "P-3m1", "cell": {"a": 6.187, "c": 7.87}, "sites": [["K", "1a", 0, 0, 0], ["K", "2d", "1/3", "2/3", 0.2836], ["Na", "2d", "1/3", "2/3", 0.8247], ["Tl", "1b", 0, 0, 0.5], ["F", "3e", 0.5, 0, 0], ["F", "6i", 0.1604, 0.8396, 0.6682]]}}, "values": {"formation_energy_eV_per_atom": -2.513, "energy_above_hull_meV_per_atom": 68, "cohesive_energy_eV_per_atom": 3.49, "band_gap_eV": 0.0, "states_at_fermi_level_per_eV_per_atom": 0.69, "unenhanced_sommerfeld_coefficient_mJ_per_K2_per_mol_of_atoms": 1.62, "density_g_per_cm3": 3.66, "volume_Å3_per_atom": 16.3, "magnetic_order": "ferromagnetic", "kind_of_order_is_decided_in_this_method": false, "net_moment_μB_per_formula_unit": 1.0, "formation_energy_with_spin_orbit_eV_per_atom": -2.506, "band_gap_with_spin_orbit_eV": 0.0, "states_at_fermi_level_with_spin_orbit_per_eV_per_atom": 0.7, "dimensions_of_bonding": 3, "is_polar": false, "nearest_neighbours_Å": {"Tl–F": 2.14, "Na–F": 2.16, "K–F": 2.86}, "neighbours": {"K1": "12 F (6 at 3.01 and 6 at 3.10 Å) [KF₁₂ cuboctahedron]", "K2": "12 F (3 at 2.86, 6 at 3.02 and 3 at 3.43 Å) [KF₁₂ cuboctahedron]", "Na": "6 F (3 at 2.16 and 3 at 2.21 Å) [NaF₆ octahedron]", "Tl": "6 F at 2.14 Å [TlF₆ octahedron, angles 86 to 94°]", "F1": "2 Na at 2.21 Å (180° apart) and 4 K (2 at 2.86 and 2 at 3.01 Å)", "F2": "1 Tl at 2.14 Å, 1 Na at 2.16 Å and 4 K (2 at 3.02, 1 at 3.10 and 1 at 3.43 Å)"}, "shortest_distances_of_other_pairs_Å": {"K–Na": 3.59, "K–Tl": 3.83}, "lowest_mixture_of_other_formulas": [{"formula": "K2NaTlF6", "space_group": "P2_1/c", "share_of_atoms": 0.667, "formation_energy_eV_per_atom": -2.667, "structure_is_from": "Alexandria"}, {"formula": "KF2", "space_group": "I4/mmm", "share_of_atoms": 0.2, "formation_energy_eV_per_atom": -2.048, "structure_is_from": "our own calculations"}, {"formula": "NaF", "space_group": "Fm-3m", "share_of_atoms": 0.133, "formation_energy_eV_per_atom": -2.951, "structure_is_from": "the Materials Project"}], "energy_above_that_mixture_meV_per_atom": 68}, "notes_on_the_results": {"notes": ["Through its 6 F, Na shares corners with 3 Na (Na–F–Na 180°) and 3 Tl. Through its 6 F, Tl shares corners with 6 Na. That count leaves out K.", "The magnetic order is undecided, since the lowest states are too close to rank with confidence.", "Its Fermi level lies about 0.1 eV below a gap of about 4.6 eV, with 1 hole between them for every 15 atoms."]}, "run_times": {"relaxation_and_ground_state": ["The learned potential PET-MAD, first guess at the structure, which DFT may not use (15 atoms): 11 s on 4 vCPUs (Intel Xeon).", "r²SCAN single point, 4 runs (15 atoms): from 16 s (100 k-points, light settings) to 35 s (144 k-points, spin-polarised, light settings) on 4 vCPUs (Intel Xeon), summing to 1.7 min.", "r²SCAN single point, 8 runs (spin-polarised): from 15 s (30 atoms, 50 k-points, light settings) to 1.8 min (30 atoms, 72 k-points, light settings) on 16 vCPUs, summing to 4.8 min.", "r²SCAN relaxation (15 atoms, 144 k-points, spin-polarised, 6 steps): 25 s on 16 vCPUs (Intel Xeon).", "r²SCAN single point with band energies, 2 runs (15 atoms, 486 k-points, spin-polarised): 34 s (bands at 18 k-points) and 95 s (bands at 117 k-points) on 16 vCPUs (Intel Xeon).", "r²SCAN single point with density of states (15 atoms, 100 k-points, 800-point k-mesh for the density of states, spin-polarised): 25 s on 16 vCPUs (Intel Xeon).", "r²SCAN+SOC single point with density of states (15 atoms, 100 k-points, 800-point k-mesh for the density of states): 53 s on 16 vCPUs (Intel Xeon).", "Together these used 2.4 vCPU-hours."]}}